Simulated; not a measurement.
{"formula": "Sc4Cu2AuZn", "space_group": "R-3m", "property": "Bader charges", "method": {"name": "r²SCAN, with Bader's analysis of the density", "program": "our DFT code", "known_error": "In our tests on over 100 crystals, our DFT code's and VASP's mean charges of an element differed by 0.01 e in the median, and by about 0.3 e at most, in perchlorates, where our DFT code's match a calculation with all the electrons."}, "notes": ["Sites are numbered by element in the order of the structure's list, and are given only where an element's atoms differ by 0.05 e or more.", "A Bader charge is not an oxidation state: in a salt it's usually smaller, and in an alloy it also counts how the atoms share the space.", "Our own script averages the atoms' charges, and gives any maximum of the density on a bond between two like atoms of a non-metal or metalloid to those atoms.", "Electrons between the atoms, as in an electride, count as an atom's unless the density has a maximum there.", "The values leave out spin–orbit coupling."], "structure": {"cell": {"a": 4.663, "c": 22.941}, "sites": [["Sc", "6c", 0, 0, 0.1252], ["Sc", "6c", 0, 0, 0.3756], ["Cu", "6c", 0, 0, 0.2453], ["Au", "3a", 0, 0, 0], ["Zn", "3b", 0, 0, 0.5]], "relaxed_in": "r²SCAN", "starting_structure": "a calculated one from the Alexandria database"}, "values": {"mean_charges_e": {"Sc": 1.53, "Cu": -1.33, "Au": -2.1, "Zn": -1.36}, "charges_of_unlike_sites_e": {"Sc1": 1.51, "Sc2": 1.56}, "mean_basin_volumes_Å3": {"Sc": 11.6, "Cu": 22.2, "Au": 29.9, "Zn": 23.2}}, "ground_state": {"method": "r²SCAN", "program": "our DFT code", "energy_above_hull_meV_per_atom": 9, "magnetic_order": "none"}, "run_times": {"this_property": ["Our DFT code, r²SCAN single point with Bader charges (8 atoms, 784 k-points): 25 s on 4 vCPUs (Intel Xeon)."]}}